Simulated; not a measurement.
{"formula": "BaSn2VCl8", "space_group": "P-1", "property": "relaxed structure and formation energy", "method": {"name": "r²SCAN+U+rVV10 (U = 1 eV on V)", "program": "dft", "known_error": "On oxides and halides with a U in our tests, it missed measured formation enthalpies by 0.03 eV per atom and volumes by 2% on average. Its competing phases and elements may have used any of our builds. Put on one zero, their energies agreed within 0.13 meV per atom in nine of ten, but about one magnetic run in fifty ended in another state."}, "notes": ["A learned potential took the relaxation's first steps, and DFT finished it. No distortion of lower symmetry was looked for, except any that an order of spins or orbitals brings, so the crystal may be unstable against one.", "The values with spin–orbit coupling rest on a further run, with no atom moved and the spins started along c. All the others leave it out.", "The hull is built from a list of measured and predicted phases of these elements, in the same method. Most of those were relaxed by a learned potential and then loosely by DFT, which in a few left the potential's cell as it was.", "The energies of the metals with a U, and of O₂, F₂ and Cl₂, each have a shift that is fitted to measured formation enthalpies.", "A label such as Cl1 counts that element's sites, in the structure's order.", "The formation energy is relative to bcc Ba, grey Sn, V's fitted energy and Cl₂'s fitted energy.", "Our list of phases has no other structure of this formula, so none was compared.", "Its gap is called direct or indirect in the zone of the magnetic cell, which is twice as large as the crystal's primitive cell and folds its bands.", "In our tests on five chlorides and bromides, the gap in r²SCAN with a U was up to 1.5 eV too narrow.", "r²SCAN+U+rVV10 can choose the wrong magnetic order, or give one to a crystal that really has none."], "caution": "Some of these results are doubtful; see the notes after them.", "values": {"formation_energy_eV_per_atom": -1.664, "energy_above_hull_meV_per_atom": 52, "band_gap_eV": 2.48, "gap_is_direct": true, "least_direct_gap_eV": 2.48, "density_g_per_cm3": 3.74, "volume_Å3_per_atom": 26.26, "magnetic_order": "antiferromagnetic", "kind_of_order_is_decided_in_this_method": true, "net_moment_μB_per_formula_unit": 0.0, "formation_energy_with_spin_orbit_eV_per_atom": -1.659, "band_gap_with_spin_orbit_eV": 2.43, "dimensions_of_bonding": 2, "is_polar": false, "nearest_neighbours_Å": {"V–Cl": 2.48, "Sn–Cl": 2.55, "Ba–Cl": 3.09}, "neighbours": {"Ba": "10 Cl at 3.09 to 3.75 Å [2 more Cl at 4.49 Å]", "Sn": "6 Cl (3 at 2.55 to 2.72 and 3 at 3.11 to 3.17 Å) [1 more Cl at 3.55 Å]", "V": "6 Cl (2 at 2.48, 2 at 2.50 and 2 at 2.54 Å) [VCl₆ octahedron, angles 83 to 97°]", "Cl1": "1 V at 2.48 Å, 1 Ba at 3.09 Å and 2 Sn at 3.16 and 3.17 Å", "Cl2": "1 V at 2.50 Å, 1 Sn at 2.72 Å (V–Cl–Sn 144°) and 1 Ba at 3.37 Å", "Cl3": "1 V at 2.54 Å, 1 Sn at 2.68 Å (V–Cl–Sn 97°) and 2 Ba at 3.18 and 3.75 Å", "Cl4": "2 Sn at 2.55 and 3.11 Å and 1 Ba at 3.22 Å"}, "shortest_distances_of_other_pairs_Å": {"Sn–Sn": 3.77, "Sn–V": 3.91, "Ba–V": 3.99}, "lowest_mixture_of_other_formulas": [{"formula": "SnCl2", "space_group": "Pnma", "share_of_atoms": 0.5, "formation_energy_eV_per_atom": -1.144, "structure_is_from": "the Materials Project"}, {"formula": "BaCl2", "space_group": "Pnma", "share_of_atoms": 0.25, "formation_energy_eV_per_atom": -2.955, "structure_is_from": "the Materials Project"}, {"formula": "VCl2", "space_group": "P-3m1", "share_of_atoms": 0.25, "formation_energy_eV_per_atom": -1.623, "structure_is_from": "the Materials Project"}], "energy_above_that_mixture_meV_per_atom": 52}, "structure": {"cell": {"a": 5.857, "b": 7.024, "c": 7.978, "alpha": 90.02, "beta": 105.73, "gamma": 93.97}, "sites": [["Ba", "1a", 0, 0, 0], ["Sn", "2i", 0.5217, 0.5922, 0.2824], ["V", "1b", 0, 0, 0.5], ["Cl", "2i", 0.2111, 0.2272, 0.3459], ["Cl", "2i", 0.1374, 0.7293, 0.3576], ["Cl", "2i", 0.3585, 0.0407, 0.7633], ["Cl", "2i", 0.2547, 0.6141, -0.0272]], "relaxed_in": "r²SCAN+U+rVV10 (U = 1 eV on V)", "before_relaxation": {"source": "a calculated one from the Alexandria database", "space_group": "P-1", "cell": {"a": 6.411, "b": 6.778, "c": 8.603, "alpha": 92.17, "beta": 90.59, "gamma": 92.56}, "sites": [["Ba", "1a", 0, 0, 0], ["Sn", "2i", 0.4761, 0.5346, 0.2759], ["V", "1b", 0, 0, 0.5], ["Cl", "2i", 0.2113, 0.1737, 0.299], ["Cl", "2i", 0.2116, 0.6993, 0.467], ["Cl", "2i", 0.2517, 0.123, 0.7123], ["Cl", "2i", 0.2788, 0.6404, 0.0251]]}}, "notes_on_the_results": {"notes": ["The lowest orders that were compared lie within 1 meV per magnetic atom of each other, so in this method the crystal would order only below about 10 K, if at all, unless other pairs of spins couple more strongly.", "The crystal's relaxation moved far from the starting structure.", "Through its 10 Cl, Ba shares faces with 2 Sn and 2 V, edges with 2 Ba, and corners with 8 Sn and 2 V. Through its 6 Cl, Sn shares a face with 1 Ba, edges with 2 Sn and 1 V, and corners with 4 Ba and 2 V. Through its 6 Cl, V shares faces with 2 Ba, edges with 2 Sn, and corners with 2 Ba and 4 Sn.", "The strongest bonds, judged by their lengths, form layers, and the shortest contact between those is Sn–Cl at 3.11 Å.", "Occupations of the d shells' natural orbitals, out of 1 for each spin, with U = 1 eV on V: V, majority 0.99, 0.98 × 2, 0.16, 0.15 and minority 0.13, 0.12, 0.04, 0.03 × 2."]}, "run_times": {"relaxation_and_ground_state": ["The learned potential PET-OMat, first guess at the structure, which DFT may not use (12 atoms): 10 s on 4 vCPUs (AMD EPYC).", "r²SCAN+U+rVV10 single point, 21 runs (spin-polarised): from 6 s (12 atoms, 36 k-points, light settings) to 20 s (24 atoms, 36 k-points, light settings) on 16 vCPUs, summing to 4.0 min.", "r²SCAN+U+rVV10 single point (12 atoms, 36 k-points, light settings): 19 s on 4 vCPUs (Intel Xeon).", "r²SCAN+U+rVV10 relaxation, 5 runs (spin-polarised): from 15 s (12 atoms, 36 k-points, 2 steps) to 46 s (12 atoms, 32 k-points, 14 steps) on 16 vCPUs (Intel Xeon), summing to 2.7 min.", "r²SCAN+U+rVV10 single point with band energies, 4 runs (24 atoms, spin-polarised): from 21 s (18 k-points, bands at 12 k-points) to 4.7 min (84 k-points, bands at 78 k-points) on 16 vCPUs (Intel Xeon), summing to 7.1 min.", "r²SCAN+U+rVV10+SOC single point with band energies (24 atoms, 18 k-points, bands at 12 k-points): 64 s on 16 vCPUs (Intel Xeon).", "Together these used 4.0 vCPU-hours."]}}